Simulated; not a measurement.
{"formula": "TiO2", "space_group": "Pbcn", "property": "point defect", "of": {"defect": "Ga on Ti's site"}, "method": {"name": "HSE06 supercell at one k-point, with the atoms held where r²SCAN left them after a search in PBEsol, and corrected for its size", "program": "VASP 6.6.1, with our DFT code for the band gap and the permittivities, and pydefect 0.10.1 for the correction", "known_error": "Only two deep acceptors' levels were checked, which were 0.06 and 0.13 eV deeper than measured; it binds localised holes less deeply than our study in r²SCAN, by up to 2 eV in the widest gaps."}, "notes": ["Charges from +1 to −1 were calculated, in a supercell of 96 atoms whose images lie 10.6 Å apart. There, at one mean-value k-point, away from Γ, VASP relaxed nine defect structures with PBEsol, and then, with r²SCAN, the best at each charge that the defect held. A relaxation stops, often at its first step in the second functional, once it is predicted to gain under 4 meV more in the first or 8 meV in the second, and that gain is counted. One that runs out of steps may have up to 50 meV left. The size correction (after Kumagai and Oba) uses a static permittivity of 31 to 88 by axis.", "This Ga has no valence electron left to give once the defect's charge is −1, so at +1 the further holes are on the host's atoms. Only the nearest neighbours are listed, so longer bonds may be left out.", "The remaining notes are on the crystal's structure and ground state.", "A real form can lie above another if it is made at high pressure or temperature. DFT can also misrank two forms, as r²SCAN puts rutile above anatase, and hcp Co above bcc.", "In a wide-gap oxide of Ti, V, Nb, Ta, Mo or W, the gap in r²SCAN is typically 0 to 15% below the measured edge of absorption, by our tests."], "caution": "Some of these results are doubtful; see the notes after them.", "structure": {"cell": {"a": 4.545, "b": 5.513, "c": 4.894}, "sites": [["Ti", "4c", 0, 0.1757, 0.25], ["O", "8d", 0.2289, 0.1182, 0.5808]], "relaxed_in": "r²SCAN", "starting_structure": "a measured one from the Crystallography Open Database"}, "values": {"host_band_gap_eV": 4.19, "stable_charges": [1, 0, -1], "transition_levels": [{"charges": "+1/0", "above_valence_band_eV": 0.44, "below_conduction_band_eV": 3.75}, {"charges": "0/-1", "above_valence_band_eV": 0.73, "below_conduction_band_eV": 3.46}]}, "ground_state": {"method": "r²SCAN", "program": "our DFT code", "energy_above_hull_meV_per_atom": 8, "magnetic_order": "none"}, "notes_on_the_results": {"notes": ["VASP then ran HSE06 on three of the defect's structures and on the perfect cell, with the atoms held. Those are the states that were stable in r²SCAN or might become so, and the hybrid hasn't tested any other charge. The valence-band top is the perfect cell's highest level, moved by r²SCAN's step from its k-point to the true top, and the gap of 4.2 eV is HSE06's by our DFT code.", "As the Fermi level rises through the gap, the defect's charge goes from +1 to 0, then −1. (+1/0) lies 0.44 eV above the valence-band top and 3.75 eV below the conduction-band bottom. (0/−1) lies 0.73 eV above the valence-band top and 3.46 eV below the conduction-band bottom.", "Counting from the valence-band top, the study from r²SCAN's energies, in the same gap, has (+1/0) unsettled at 0.18 eV; (0/−1) at 0.61 eV. That study's energy at a charge of 0 isn't plain r²SCAN's, whose self-interaction tends to spread a carrier. The trapped hole's energy is taken from its orbital, as calculated in the same structure without that carrier.", "At a charge of −1, it has 6 O at 1.94 to 2.05 Å, where Ti had 6 O at 1.87 to 2.10 Å. At a charge of 0, with one unpaired electron and 71% of the atoms' spin on one O, it has 6 O at 1.93 to 2.05 Å, where Ti had 6 O at 1.87 to 2.10 Å. At a charge of +1, it has 6 O at 1.86 to 2.11 Å, where Ti had 6 O at 1.87 to 2.10 Å, and lies 0.3 Å off the site, and one O atom has moved 0.9 Å off its site, and two O have formed a bond of 1.53 Å.", "At a charge of +1, HSE06 leaves a force of 0.8 eV/Å, net of any in the perfect cell, on an atom, so that state might gain up to some tenths of an eV by relaxing. With self-interaction taken out, the study in r²SCAN traps a hole 0.61 eV from the valence-band top, at a charge of 0. Methods can differ by half an eV or more on such a carrier, even on one structure.", "In the study in r²SCAN, the last hole at a charge of +1 is bound hardly more deeply, if at all, than one that traps itself in the perfect crystal, which gains 0.31 eV with its self-interaction avoided. So it may belong or pass to the host, and that charge may not be stable. In such a compound of Ti, HSE06's gap may be too wide as well as too narrow, and the levels' depths err with it.", "The remaining notes are on the crystal's structure and ground state.", "The crystal lies 8 meV per atom above another structure of this formula, a measured one (COD 7206075) in space group I4_1/amd."]}, "run_times": {"this_property": ["Our DFT code, r²SCAN single point (12 atoms, 72 k-points): 7 s on 4 vCPUs (AMD EPYC).", "Our DFT code, HSE06 single point with band energies (12 atoms, 54 k-points, bands at 4 k-points): 35 s on 16 vCPUs (AMD EPYC).", "Our DFT code, r²SCAN single point with band energies (12 atoms, 192 k-points, bands at 4 k-points): 8 s on 4 vCPUs (AMD EPYC).", "Our DFT code, r²SCAN DFPT Γ-point phonons, permittivity and Born charges with their ground state (12 atoms, 72 k-points, further k-points of its own for the field's response): 19 s on 16 vCPUs (AMD EPYC).", "pydefect, finite-size charge corrections, 18 runs: 2 to 5 s each on 4 vCPUs (AMD EPYC), summing to 49 s.", "Its runs, timed or not, include those on the perfect crystal, and the semilocal search for the defect's structures."]}}